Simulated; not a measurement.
{"formula": "Bi4Ti3O12", "space_group": "Cc", "property": "effective masses", "method": {"name": "r²SCAN without spin–orbit coupling or phonons, as the bare bands' conductivity masses, averaged over each edge's carriers at 300 K", "program": "The DFT code and BoltzTraP2 26.3.1"}, "notes": ["A carrier's mass is the harmonic mean over directions.", "The distance to the next band is the least at one k-point, among the states within 0.1 eV of the edge.", "Spin–orbit coupling on its heavy atoms can change the masses markedly.", "Values are capped at 50 mₑ. A heavier mass is only rough, and the interpolation's noise can make it far too light.", "Coordinates of k are in the reciprocal axes of the conventional cell.", "The remaining notes are on the crystal's structure and ground state.", "With spin–orbit coupling a gap in r²SCAN is usually too narrow, so it needn't be nearer the real one than the gap without."], "caution": "Some of these results are doubtful; see the notes after them.", "values": {"electron_mass_mₑ": 1.4, "electron_masses_by_direction_mₑ": {"along c": 0.91, "along b": 1.0, "along a": "over 50"}, "electron_density_of_states_mass_mₑ": 1.8, "effective_density_of_conduction_states_at_300_K_per_cm3": 6e+19, "conduction_bottom_at": "Γ", "distance_to_the_next_conduction_band_eV": 0.14, "hole_mass_mₑ": 4.9, "hole_masses_by_direction_mₑ": {"along b": 2.5, "along c": 5.0, "along a": "over 50"}, "hole_density_of_states_mass_mₑ": 6.1, "effective_density_of_valence_states_at_300_K_per_cm3": 3.8e+20, "valence_top_at": "near k = (1, 0.27, 0)", "distance_to_the_next_valence_band_eV": 0.0}, "structure": {"cell": {"a": 33.182, "b": 5.397, "c": 5.457, "beta": 90.08}, "sites": [["Bi", "4a", 0, 0.2411, 0], ["Bi", "4a", 0.0768, 0.2506, 0.4926], ["Bi", "4a", 0.2231, 0.2552, 0.474], ["Bi", "4a", 0.3564, 0.2501, 0.4682], ["Ti", "4a", 0.161, 0.2487, 0.9239], ["Ti", "4a", 0.2917, 0.2468, 0.9266], ["Ti", "4a", 0.4182, 0.2478, 0.921], ["O", "4a", 0.0394, 0.4969, 0.2196], ["O", "4a", 0.0395, 0.0021, 0.7149], ["O", "4a", 0.1088, 0.2155, 0.9177], ["O", "4a", 0.1687, 0.4665, 0.6263], ["O", "4a", 0.1787, 0.0148, 0.1738], ["O", "4a", 0.234, 0.3142, 0.879], ["O", "4a", 0.2844, 0.0405, 0.6053], ["O", "4a", 0.3014, 0.4702, 0.1718], ["O", "4a", 0.3503, 0.1766, 0.8757], ["O", "4a", 0.4014, 0.4706, 0.1771], ["O", "4a", 0.4148, 0.0499, 0.6033], ["O", "4a", 0.471, 0.301, 0.9094]], "relaxed_in": "r²SCAN", "starting_structure": "a calculated one from the Materials Project"}, "ground_state": {"method": "r²SCAN", "program": "dft", "energy_above_hull_meV_per_atom": 0, "magnetic_order": "none"}, "notes_on_the_results": {"notes": ["Electrons, whose edge lies at Γ: 0.91 mₑ along c, 1.00 along b and 23000 along a, with a harmonic mean of 1.43. Their density-of-states mass, with all bands and valleys, is 1.78 mₑ. At the edge's own wavevector, the next band lies 0.17 eV higher. Among the states within 0.1 eV of the edge, that vertical distance falls to about 0.14 eV.", "Holes, whose edge lies at a point near k = (1, 0.27, 0): 2.47 mₑ along b, 5.02 along c and 440 along a, with a harmonic mean of 4.94. Their density-of-states mass, with all bands and valleys, is 6.10 mₑ. At the edge's own wavevector, the next band lies 0.32 eV lower. Among the states within 0.1 eV of the edge, that vertical distance falls to zero.", "HSE06 puts the valence top at zone-boundary point k = (0.5, 0.5, −0.5), so the holes' masses may differ from these.", "With spin–orbit coupling the conduction bottom is at a point near k = (0.33, 0, −0.04), so the electrons' masses may differ from these.", "The remaining notes are on the crystal's structure and ground state.", "The ground state's band edges weren't searched for again with spin–orbit coupling, so its gap with that may be too wide.", "Without spin–orbit coupling, a wide gap in r²SCAN of an oxide of Bi is typically within about 10% of the measured edge of absorption."], "on_the_method": {"known_error": "We have no test on bands as narrow as its holes', whose masses depend strongly on the functional, and whose real carriers often hop as small polarons."}}, "run_times": {"this_property": ["r²SCAN single point with band energies, 6 runs (38 atoms, 25 k-points): from 17 s (bands at 2 k-points) to 3.0 min (bands at 320 k-points) on 16 vCPUs (AMD EPYC), summing to 12 min.", "BoltzTraP2, band interpolation and Boltzmann transport (38 atoms, 7 bands, 507 irreducible k-points): 4 s on 4 vCPUs (AMD EPYC).", "Together these used 3.3 vCPU-hours."]}}